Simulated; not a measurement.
{"formula": "Cs3CuCl4", "space_group": "Pmn2_1", "property": "electric field gradients and quadrupole couplings", "method": {"name": "r²SCAN+rVV10", "program": "dft", "known_error": "In our tests on 74 crystals, 83 quadrupole couplings of various elements lay typically 10% from the measured ones, and within 25% four times in five, though small ones can be far off."}, "notes": ["The gradients are for atoms at rest. Vzz is the tensor's principal value of largest size. A coupling is the size of eQVzz/h, for the isotope's tabulated quadrupole moment Q (Stone, IAEA, INDC(NDS)-0833, 2021). A site's number counts its element's sites in the structure's order.", "The remaining notes are on the crystal's structure and ground state.", "r²SCAN binds monovalent Cu in halides too weakly against divalent Cu and the metal, by 0.3 to 0.5 eV for each Cu atom in our tests against measurement. So it makes the real CuCl, CuBr and CuI unstable, and halides with less Cu too stable.", "r²SCAN+rVV10 puts Cu's and Ag's filled d levels too high, so such a compound's gap is typically 1 to 2 eV too narrow, and can close."], "caution": "Some of these results are doubtful; see the notes after them.", "structure": {"cell": {"a": 12.936, "b": 10.218, "c": 4.892}, "sites": [["Cs", "2a", 0, 0.1191, 0], ["Cs", "4b", 0.168, 0.6572, 0.4394], ["Cu", "2a", 0, 0.3826, 0.5931], ["Cl", "2a", 0, 0.5309, 0.929], ["Cl", "2a", 0, 0.8985, 0.4967], ["Cl", "4b", 0.1505, 0.3016, 0.4493]], "relaxed_in": "r²SCAN+rVV10", "starting_structure": "a calculated one from the Alexandria database"}, "values": {"sites": {"Cs1": {"Vzz_1e21_V_per_m2": 9.3, "asymmetry": 0.84, "isotope": "133Cs", "quadrupole_coupling_size_MHz": 0.771, "highest_NQR_line_MHz": 0.153}, "Cs2": {"Vzz_1e21_V_per_m2": -3.69, "asymmetry": 0.19, "isotope": "133Cs", "quadrupole_coupling_size_MHz": 0.306, "highest_NQR_line_MHz": 0.065}, "Cu": {"Vzz_1e21_V_per_m2": 13.3, "asymmetry": 0.03, "Vzz_axis": "at 87° to its shortest bond (to Cl)", "isotope": "63Cu", "quadrupole_coupling_size_MHz": 70.5, "highest_NQR_line_MHz": 35.3}, "Cl1": {"Vzz_1e21_V_per_m2": 8.5, "asymmetry": 0.03, "isotope": "35Cl", "quadrupole_coupling_size_MHz": 16.8, "highest_NQR_line_MHz": 8.39}, "Cl2": {"Vzz_1e21_V_per_m2": 0.4, "asymmetry": 0.67, "isotope": "35Cl", "quadrupole_coupling_size_MHz": 0.797, "highest_NQR_line_MHz": 0.428}, "Cl3": {"Vzz_1e21_V_per_m2": 7.94, "asymmetry": 0.2, "isotope": "35Cl", "quadrupole_coupling_size_MHz": 15.7, "highest_NQR_line_MHz": 7.89}}}, "ground_state": {"method": "r²SCAN+rVV10", "program": "dft", "energy_above_hull_meV_per_atom": 104, "magnetic_order": "none"}, "notes_on_the_results": {"notes": ["Among the atoms of Cu, Vzz lies along 2 different directions.", "By Löwdin's projections, Cu's d orbitals hold 9.84 electrons, and dxy + dx²−y² − (dxz + dyz)/2 − dz² is +0.02, with z along the axis of Vzz. These counts move charge from anions to cations, so they compare only between sites with like neighbours, and to about 0.03 electron. A positive imbalance makes Vzz more positive, but uneven p orbitals, which aren't counted, often outweigh it.", "Where the asymmetry is near 1, Vzz's sign and axis say little."]}, "run_times": {"this_property": ["r²SCAN+rVV10 single point with electric field gradients (16 atoms, 72 k-points): 26 s on 16 vCPUs (Intel Xeon).", "r²SCAN+rVV10 single point (16 atoms, 72 k-points): 35 s on 16 vCPUs (Intel Xeon).", "Together these used 16 vCPU-minutes."]}}